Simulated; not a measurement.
{"formula": "KPdTl", "space_group": "P2_1/m", "property": "relaxed structure and formation energy", "method": {"name": "r²SCAN", "program": "our DFT code", "known_error": "On alloys and other crystals with few anions or none in our tests, it missed measured formation enthalpies by 0.05 eV per atom and volumes by 1.5% on average. Its competing phases and elements may have used any of our builds. Put on one zero, their energies agreed within 0.13 meV per atom in nine of ten, but about one magnetic run in fifty ended in another state."}, "notes": ["A learned potential took the relaxation's first steps, and DFT finished it. No distortion of lower symmetry was looked for, except any that an order of spins or orbitals brings, so the crystal may be unstable against one.", "The values with spin–orbit coupling rest on a further run, with no atom moved. All the others leave it out. In our tests on six compounds, our DFT code and VASP differed by 0.01 eV per atom on average in the coupling's effect on the formation energy.", "The hull is built from a list of measured and predicted phases of these elements, in the same method. Most of those were relaxed by a learned potential and then loosely by DFT, which in a few left the potential's cell as it was.", "In our tests the cohesive energies of 22 transition metals missed by 0.4 eV per atom on average, and a compound carries its elements' errors in proportion.", "Without spin–orbit coupling, which lowers free atoms of Tl, Pb, Bi and Po, the cohesive energy is too high.", "The states at the Fermi level are averaged over about 0.1 eV.", "The formation energy is relative to bcc K, fcc Pd (ferromagnetic in r²SCAN, unlike the real metal; the moments lower that metal by about 10 meV per Pd atom) and hcp Tl."], "caution": "Some of these results are doubtful; see the notes after them.", "values": {"formation_energy_eV_per_atom": -0.238, "energy_above_hull_meV_per_atom": 0, "cohesive_energy_eV_per_atom": 2.58, "band_gap_eV": 0.0, "states_at_fermi_level_per_eV_per_atom": 0.25, "unenhanced_sommerfeld_coefficient_mJ_per_K2_per_mol_of_atoms": 0.58, "density_g_per_cm3": 6.56, "volume_Å3_per_atom": 29.53, "magnetic_order": "none", "formation_energy_with_spin_orbit_eV_per_atom": -0.261, "band_gap_with_spin_orbit_eV": 0.0, "states_at_fermi_level_with_spin_orbit_per_eV_per_atom": 0.27, "dimensions_of_bonding": 3, "is_polar": false, "nearest_neighbours_Å": {"Pd–Tl": 2.77, "K–Pd": 3.34}, "neighbours": {"K": "4 Pd (1 at 3.34, 2 at 3.49 and 1 at 3.81 Å), 6 Tl at 3.47 to 4.11 Å and 4 K (2 at 4.32 and 2 at 4.36 Å)", "Pd": "4 Tl (3 at 2.77 and 1 at 2.79 Å), 2 Pd at 3.01 Å and 4 K (1 at 3.34, 2 at 3.49 and 1 at 3.81 Å) [2 more Pd at 3.64 Å]", "Tl": "4 Pd (3 at 2.77 and 1 at 2.79 Å) and 5 K (2 at 3.47, 2 at 3.56 and 1 at 3.97 Å)"}, "lowest_mixture_of_other_formulas": [{"formula": "K3Pd4Tl4", "space_group": "I-43m", "share_of_atoms": 0.917, "formation_energy_eV_per_atom": -0.253, "structure_is_from": "OQMD"}, {"formula": "K", "share_of_atoms": 0.083}], "energy_above_that_mixture_meV_per_atom": -6}, "structure": {"cell": {"a": 4.76, "b": 4.615, "c": 8.072, "beta": 92.17}, "sites": [["K", "2e", 0.2427, 0.25, 0.3268], ["Pd", "2e", 0.7962, 0.25, 0.9974], ["Tl", "2e", 0.2812, 0.25, 0.819]], "relaxed_in": "r²SCAN", "before_relaxation": {"source": "a guess, made by putting other elements into another crystal's structure, and relaxing or resizing it with learned potentials", "space_group": "P2_1/m", "cell": {"a": 5.018, "b": 4.587, "c": 7.848, "beta": 94.27}, "sites": [["K", "2e", 0.2346, 0.25, 0.3287], ["Pd", "2e", 0.8277, 0.25, 0.9902], ["Tl", "2e", 0.3082, 0.25, 0.8327]]}}, "notes_on_the_results": {"notes": ["Learned potentials relaxed some other structures of this formula and put them higher, and DFT didn't calculate them, so one may still be lower.", "No lower state came from starting with parallel spins.", "Its electrons could fill whole bands, but these overlap the next by at least 1.13 eV."]}, "run_times": {"relaxation_and_ground_state": ["The learned potential PET-MAD, first guess at the structure, which DFT may not use (6 atoms): 9 s on 4 vCPUs (Intel Xeon).", "Our DFT code, r²SCAN single point, 5 runs (6 atoms): from 9 s (48 k-points, spin-polarised) to 23 s (486 k-points) on 4 vCPUs (Intel Xeon), summing to 77 s.", "Our DFT code, r²SCAN relaxation (6 atoms, 216 k-points, 7 steps): 15 s on 16 vCPUs (Intel Xeon).", "Our DFT code, r²SCAN single point with band energies (6 atoms, 240 k-points, bands at 343 k-points): 7 s on 16 vCPUs (Intel Xeon).", "Our DFT code, r²SCAN single point with density of states (6 atoms, 96 k-points, 768-point k-mesh for the density of states): 14 s on 16 vCPUs (Intel Xeon).", "Our DFT code, r²SCAN+SOC single point with density of states (6 atoms, 96 k-points, 768-point k-mesh for the density of states): 23 s on 16 vCPUs (Intel Xeon).", "Together these used 21 vCPU-minutes."]}}